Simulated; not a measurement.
{"formula": "La4Ge3", "space_group": "I-43d", "property": "optical response and colour of a metal", "method": {"name": "r²SCAN", "program": "dft", "known_error": "In our tests on 21 metals, its reflectance near 633 nm missed the measured one by 4 percentage points in the median, but by 19 to 28 in copper, TiN and AuAl₂, and in an earlier test by 38 in VN."}, "notes": ["The spectrum is that of independent particles, without local fields or spin–orbit coupling. The free electrons' damping isn't calculated, but taken as 0.1 eV. The transitions between bands are smeared by 0.1 eV, and their lifetimes, which would smooth peaks and dips, are left out.", "A reflectance is a flat surface's at normal incidence, and the colour is that of its mirror reflection in daylight. They and ε are means over polarisations. The film is free-standing and has that mean ε, and the sunlight is AM1.5G. The sphere is far smaller than the wavelength, and a value for a range is a mean over photon energy.", "r²SCAN misplaces the f levels of La, so the transitions from or to them are unreliable."], "caution": "Some of these results are doubtful; see the notes after them.", "values": {"unscreened_plasma_energy_of_free_electrons_eV": null, "lowest_plasmon_eV": null, "interband_onset_eV": null, "reflectance_percent": {"450 nm": 43, "550 nm": 45, "633 nm": 43, "650 nm": 44}, "permittivity_at_633_nm": {"ε1": 6.8, "ε2": 14}, "interband_ε2": {"0.5 eV": 16, "0.75 eV": 32, "1 eV": 27, "1.25 eV": 23, "1.5 eV": 19, "2 eV": 15, "3 eV": 14, "5 eV": 9.0}, "colour_CIELAB": {"L*": 73, "a*": -2, "b*": 1, "C*": 3}, "sunlight_absorbed_by_an_opaque_piece_percent": 52, "daylight_through_a_10_nm_film_percent": 28, "absorption_of_a_small_sphere_in_water_um2_per_um3": {"400 to 700 nm": 14, "700 to 1350 nm": 5.4}, "mean_interband_ε2_from_800_to_2500_nm": 25}, "structure": {"cell": {"a": 9.397}, "sites": [["La", "16c", 0.0656, 0.0656, 0.0656], ["Ge", "12a", 0.375, 0, 0.25]], "relaxed_in": "r²SCAN", "starting_structure": "a calculated one from the Open Quantum Materials Database"}, "ground_state": {"method": "r²SCAN", "program": "dft", "energy_above_hull_meV_per_atom": 0, "magnetic_order": "none"}, "notes_on_the_results": {"notes": ["In this method it is a semimetal, whose few free carriers depend on how the Fermi level is smeared. Their plasma energy comes out about 0.5 eV, which is too rough to count as a value, and the plasmon gets none either.", "Up to 8 eV, the mean ε₂ of the transitions between bands has a local peak of 34 at 0.8 eV. It is already over 1 at 0.3 eV, the lowest energy that is looked at, so no onset is given.", "The absorption of a small sphere of it in water has no strong, clear peak between 0.5 and 5 eV, but rises to 51 μm² per μm³ by 5 eV. The sphere's plasmon needs ε₁ near −3.5 and a small ε₂.", "The remaining notes are on the crystal's structure and ground state.", "The ground state's bands, in r²SCAN, touch or overlap only slightly, and that functional can close a real gap."]}, "run_times": {"this_property": ["r²SCAN single point with independent-particle optics (14 atoms, 6×6×6 k-mesh, 208 empty bands): 63 min on 4 vCPUs (AMD EPYC)."]}}